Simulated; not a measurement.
{"formula": "InNpI6", "space_group": "C2", "property": "altermagnetism and spin splitting", "method": {"name": "r²SCAN+rVV10", "program": "dft", "known_error": "Its classing of a given order agreed with a second analysis for all 137 antiferromagnets in our tests, so it is as sure as the calculated order and structure."}, "notes": ["In the calculated order, spins are parallel out to 7.35 Å, and opposed in all of the Np–Np pairs at 7.48 Å and in half at 7.53 Å. The real crystal's pattern can be another.", "The values leave out spin–orbit coupling.", "The remaining notes are on the crystal's structure and ground state.", "A partly filled 5f shell has several states in r²SCAN, and a calculation can end in one that is up to 0.1 eV per atom above the lowest, with another gap and another ranking of the magnetic orders.", "The moments on neptunium are the spins alone, without the orbital moment, which opposes the spin and is usually as large or larger. The real moments on neptunium, and their order, may be quite different, or they may vanish.", "r²SCAN puts the filled 5f levels of neptunium too high and the empty ones too low, so the real gap may be much wider than r²SCAN's, as it was by 1.5 to 2 eV in our tests of three dioxides.", "With spin–orbit coupling a gap in r²SCAN+rVV10 is usually too narrow, so it needn't be nearer the real one than the gap without.", "r²SCAN+rVV10 can choose the wrong magnetic order, or give one to a crystal that really has none."], "caution": "The crystal's structure or ground state is in some doubt; see the notes after the results.", "values": {"is_altermagnet": false, "largest_spin_moment_within_a_sphere_μB": 3.83}, "structure": {"cell": {"a": 7.48, "b": 13.081, "c": 7.348, "beta": 109.66}, "sites": [["In", "2a", 0, 0, 0], ["Np", "2a", 0, 0.3325, 0], ["I", "4c", 0.2402, 0.1576, 0.254], ["I", "4c", 0.2378, 1.0025, 0.7546], ["I", "4c", 0.2392, 0.842, 0.253]], "relaxed_in": "r²SCAN+rVV10", "starting_structure": "a calculated one from the Open Quantum Materials Database"}, "ground_state": {"method": "r²SCAN+rVV10", "program": "dft", "energy_above_hull_meV_per_atom": 25, "magnetic_order": "antiferromagnetic"}, "notes_on_the_results": {"notes": ["It isn't an altermagnet, since a translation takes one spin's atoms to the other's, which makes the two spins' bands the same at every k-point. None of the orders that were searched is one.", "The remaining notes are on the crystal's structure and ground state.", "In its magnetic order, a distortion strains the crystal by up to 0.7% and shifts atoms by up to 0.03 Å, which is averaged out in the structure that is given."]}}